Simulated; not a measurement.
{"formula": "AgSi23", "space_group": "Pm-3n", "property": "plasma frequency and Fermi velocity", "method": {"name": "r²SCAN", "program": "The DFT code and BoltzTraP2 26.3.1", "known_error": "In our tests on 28 metals, its plasma frequencies missed the measured ones by 13% in the median and were mostly too high, most of all in the magnets Fe and FeSn, at 1.7 and 2.6 times the measured."}, "notes": ["BoltzTraP2 interpolated the bands from 168 irreducible k-points. The sums over the Fermi surface are at 300 K, without spin–orbit coupling. The plasma frequency is Drude's, unscreened. All electrons are taken to have one mean free path λ, which isn't calculated. Correlations that make electrons heavier are left out."], "structure": {"cell": {"a": 10.19}, "sites": [["Ag", "2a", 0, 0, 0], ["Si", "6c", 0.25, 0, 0.5], ["Si", "16i", 0.1828, 0.1828, 0.1828], ["Si", "24k", 0, 0.3083, 0.1169]], "relaxed_in": "r²SCAN", "starting_structure": "a calculated one from the Alexandria database"}, "values": {"plasma_frequency_eV": 1.78, "rms_fermi_velocity_1e5_m_per_s": 5.27, "resistivity_times_mean_free_path_1e-16_ohm_m2": 82.2}, "ground_state": {"method": "r²SCAN", "program": "dft", "energy_above_hull_meV_per_atom": 136, "magnetic_order": "none"}, "notes_on_the_results": {"notes": ["On their own k-mesh, these sums have 0.096 states per eV and atom at the Fermi level.", "The remaining notes are on the crystal's structure and ground state.", "The ground state's Fermi level lies about 0.5 eV above a gap of about 0.4 eV, with 2 electrons between them for every 48 atoms."]}, "run_times": {"this_property": ["r²SCAN single point with band energies, 9 runs (48 atoms, 54 k-points): from 26 s (bands at 10 k-points) to 3.3 min (bands at 320 k-points) on 16 vCPUs (Intel Xeon), summing to 16 min.", "BoltzTraP2, band interpolation and Boltzmann transport, 5 runs (48 atoms, 5 bands): from 2 s (10 irreducible k-points) to 4 s (168 irreducible k-points) on 4 vCPUs (AMD EPYC), summing to 15 s.", "Together these used 4.2 vCPU-hours."]}}